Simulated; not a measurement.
{"formula": "Sr5Cr2N6", "space_group": "C2/c", "property": "effective masses", "method": {"name": "r²SCAN without spin–orbit coupling or phonons, as the bare bands' conductivity masses, averaged over each edge's carriers at 300 K", "program": "The DFT code and BoltzTraP2 26.3.1", "known_error": "We have no test on magnets or on bands as narrow as its holes', whose masses depend strongly on the functional, and whose real carriers often hop as small polarons."}, "notes": ["A carrier's mass is the harmonic mean over directions.", "The distance to the next band is the least at one k-point, among the states within 0.1 eV of the edge.", "The moments are held in their order, which a real crystal may have lost at 300 K. Another order, even of nearly the same energy, can halve or double a heavy mass.", "Coordinates of k are in the reciprocal axes of the conventional cell.", "The remaining notes are on the crystal's structure and ground state.", "r²SCAN can choose the wrong magnetic order, or give one to a crystal that really has none."], "caution": "Some of these results are doubtful; see the notes after them.", "structure": {"cell": {"a": 10.252, "b": 6.514, "c": 13.527, "beta": 101.35}, "sites": [["Sr", "4e", 0, 0.1128, 0.25], ["Sr", "8f", 0.0684, 0.2348, 0.9969], ["Sr", "8f", 0.1583, 0.4159, 0.7161], ["Cr", "8f", 0.2246, 0.3628, 0.4277], ["N", "8f", 0.0636, 0.4477, 0.3724], ["N", "8f", 0.1509, 0.0483, 0.6427], ["N", "8f", 0.2234, 0.0668, 0.436]], "relaxed_in": "r²SCAN", "starting_structure": "a calculated one from the Materials Project"}, "values": {"electron_mass_mₑ": 0.74, "electron_masses_by_direction_mₑ": {"along a": 0.44, "normal to the ab plane": 0.73, "along b": 2.5}, "electron_density_of_states_mass_mₑ": 0.95, "effective_density_of_conduction_states_at_300_K_per_cm3": 2.3e+19, "conduction_bottom_at": "zone-boundary point k = (1, 0, 0)", "distance_to_the_next_conduction_band_of_its_spin_eV": 0.29, "hole_mass_mₑ": 3.6, "hole_masses_by_direction_mₑ": {"along b": 2.3, "at 3° from a": 3.0, "at 3° from the normal to the ab plane": 16}, "hole_density_of_states_mass_mₑ": 4.2, "effective_density_of_valence_states_at_300_K_per_cm3": 2.2e+20, "valence_top_at": "zone-boundary point k = (1, 0, 0)", "distance_to_the_next_valence_band_of_its_spin_eV": 0.0}, "ground_state": {"method": "r²SCAN", "program": "dft", "energy_above_hull_meV_per_atom": 67, "magnetic_order": "antiferromagnetic"}, "notes_on_the_results": {"notes": ["The gap of these bands, 0.23 eV, is well under HSE06's, 1.43, but HSE06 can overstate the gaps of such compounds, so either may be the nearer.", "The real crystal may be a metal, without these band edges.", "The remaining notes are on the crystal's structure and ground state.", "Calculated moments can open a gap as narrow as this crystal's in one that is really a metal, as r²SCAN's do in TaSe₂, though a real gap may also be wider."]}, "run_times": {"this_property": ["r²SCAN single point with band energies, 6 runs (26 atoms, 100 k-points, spin-polarised): from 41 s (bands at 1 k-point) to 3.8 min (bands at 320 k-points) on 16 vCPUs (AMD EPYC), summing to 12 min.", "BoltzTraP2, band interpolation and Boltzmann transport (26 atoms, 12 bands, 437 irreducible k-points): 7 s on 4 vCPUs (AMD EPYC).", "Together these used 3.3 vCPU-hours."]}}